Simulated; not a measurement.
{"formula": "Rb2CeZn3F12", "space_group": "R-3m", "property": "relaxed structure and formation energy", "method": {"name": "r²SCAN", "program": "dft", "known_error": "On oxides and halides in our tests, it missed measured formation enthalpies by 0.07 eV per atom and volumes by 1% on average. Its competing phases and elements may have used any of our builds. Put on one zero, their energies agreed within 0.13 meV per atom in nine of ten, but about one magnetic run in fifty ended in another state."}, "notes": ["The hull is built from a list of measured and predicted phases of these elements, in the same method. Most of those were relaxed by a learned potential and then loosely by DFT, which in a few left the potential's cell as it was.", "A label such as F1 counts that element's sites, in the structure's order.", "The formation energy is relative to bcc Rb, fcc Ce, hcp Zn and F₂ molecules.", "Our list of phases has no other structure of this formula, so none was compared."], "caution": "Some of these results are doubtful; see the notes after them.", "values": {"formation_energy_eV_per_atom": -3.05, "energy_above_hull_meV_per_atom": 69, "cohesive_energy_eV_per_atom": 4.18, "band_gap_eV": 0.53, "gap_is_direct": true, "least_direct_gap_eV": 0.53, "density_g_per_cm3": 4.44, "volume_Å3_per_atom": 15.29, "magnetic_order": "none", "dimensions_of_bonding": 3, "is_polar": false, "nearest_neighbours_Å": {"Zn–F": 1.97, "Ce–F": 2.24, "Rb–F": 2.85}, "neighbours": {"Rb": "9 F (3 at 2.85, 3 at 3.07 and 3 at 3.39 Å) [6 more F at 3.74 Å]", "Ce": "6 F at 2.24 Å", "Zn": "6 F (4 at 1.97 and 2 at 2.08 Å) [ZnF₆ octahedron, angles 81 to 99°]", "F1": "2 Zn at 1.97 Å (142° apart) and 2 Rb at 3.07 and 3.39 Å", "F2": "1 Zn at 2.08 Å, 1 Ce at 2.24 Å and 1 Rb at 2.85 Å"}, "shortest_distances_of_other_pairs_Å": {"Ce–Zn": 3.57, "Rb–Rb": 3.62, "Zn–Zn": 3.73}, "lowest_mixture_of_other_formulas": [{"formula": "RbCeF5", "space_group": "C2/c", "share_of_atoms": 0.389, "formation_energy_eV_per_atom": -3.786, "structure_is_by_analogy": true}, {"formula": "ZnF2", "space_group": "P4_2/mnm", "share_of_atoms": 0.333, "formation_energy_eV_per_atom": -2.591, "structure_is_from": "the Materials Project"}, {"formula": "RbZnF3", "space_group": "Pm-3m", "share_of_atoms": 0.278, "formation_energy_eV_per_atom": -2.817, "structure_is_by_analogy": true}], "energy_above_that_mixture_meV_per_atom": 69}, "structure": {"cell": {"a": 7.465, "c": 17.111}, "sites": [["Rb", "6c", 0, 0, 0.3942], ["Ce", "3a", 0, 0, 0], ["Zn", "9d", 0.5, 0, 0.5], ["F", "18h", 0.127, 0.873, 0.1499], ["F", "18h", 0.1632, 0.8368, 0.9551]], "relaxed_in": "r²SCAN", "before_relaxation": {"source": "a calculated one from the Alexandria database", "space_group": "R-3m", "cell": {"a": 7.57, "c": 19.017}, "sites": [["Rb", "6c", 0, 0, 0.4015], ["Ce", "3a", 0, 0, 0], ["Zn", "9d", 0.5, 0, 0.5], ["F", "18h", 0.1317, 0.8683, 0.1721], ["F", "18h", 0.1477, 0.8523, 0.9465]]}}, "notes_on_the_results": {"notes": ["DFT reaches this structure both by itself and after a learned potential has taken the relaxation's first steps. No distortion of lower symmetry was looked for, except any that an order of spins or orbitals brings, so the crystal may be unstable against one.", "With a gap as narrow as this crystal's, r²SCAN can put the wrong valley lowest, as it does in Ge.", "Through its 6 F, Ce shares corners with 6 Zn. Through its 6 F, Zn shares corners with 2 Ce and 4 Zn (Zn–F–Zn 142°). That count leaves out Rb.", "No moments survive from a start with parallel spins.", "The band gap is direct, at Γ. The conduction bands are as low at the zone-boundary point k = (0, 0, 1.5), to within 0.01 eV. Here k is in the reciprocal axes of the conventional cell.", "At its size, the gap in r²SCAN is typically 20 to 40% too narrow, by our tests, and can be under half the real one."]}, "run_times": {"relaxation_and_ground_state": ["The learned potential PET-MAD, first guess at the structure, which DFT may not use (18 atoms): 20 s on 4 vCPUs (AMD EPYC).", "r²SCAN single point, 6 runs (18 atoms): from 19 s (50 k-points, spin-polarised) to 28 s (175 k-points) on 4 vCPUs (Intel Xeon), summing to 2.2 min.", "r²SCAN relaxation, 3 runs (18 atoms, 4×4×4 k-mesh): from 7 s (2 steps) to 14 s (9 steps) on 16 vCPUs (Intel Xeon), summing to 33 s.", "r²SCAN relaxation (18 atoms, 3×3×3 k-mesh, 5 steps): 14 s on 4 vCPUs (Intel Xeon).", "r²SCAN single point with band energies (18 atoms, 108 k-points, bands at 66 k-points): 16 s on 16 vCPUs (Intel Xeon).", "r²SCAN single point with band energies (18 atoms, 108 k-points, bands at 13 k-points): 22 s on 4 vCPUs (Intel Xeon).", "Together these used 26 vCPU-minutes."]}}